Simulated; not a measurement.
{"formula": "Ba2HgS5", "space_group": "Pnma", "property": "relaxed structure and ground state", "method": {"name": "PBEsol", "program": "VASP 6.6.1", "in_general": "The crystal is relaxed with density functional theory in VASP, a plane-wave PAW code, using PBEsol, a GGA functional, with spin. DFT starts from a learned potential's guess (PET-MAD or PET-OMat) where that lies near the starting structure, and from the starting structure too where the guess goes far. A few collinear magnetic orders are tried wherever a moment survives, and the relaxation keeps the starting symmetry unless such an order lowers it. All this is at 0 K, for perfectly ordered crystals, without zero-point energy, spin–orbit coupling, a Hubbard U or long-range dispersion forces. VASP gives the energies, forces and stresses, and our own optimiser moves the atoms and the cell, with the stress corrected for the finite cutoff."}, "values": {"volume_Å3_per_atom": 26.73, "density_g_per_cm3": 4.94, "formation_energy_eV_per_atom": -1.203, "band_gap_eV": 1.63, "least_direct_gap_eV": 1.63, "magnetic_order": "none"}, "structure": {"cell": {"a": 12.062, "b": 8.554, "c": 8.289}, "sites": [["Ba", "8d", 0.188, 0.0059, 0.1439], ["Hg", "4c", 0.491, 0.25, 0.9904], ["S", "4c", 0.1789, 0.25, 0.4418], ["S", "4c", 0.3044, 0.25, 0.9113], ["S", "4c", 0.4735, 0.25, 0.4343], ["S", "8d", 0.068, 0.5492, 0.8058]], "relaxed_in": "PBEsol", "starting_structure": "a measured one from the Crystallography Open Database", "before_relaxation": {"space_group": "Pnma", "cell": {"a": 12.19, "b": 8.677, "c": 8.371}, "sites": [["Ba", "8d", 0.1895, 0.0067, 0.1435], ["Hg", "4c", 0.491, 0.25, 0.9878], ["S", "4c", 0.177, 0.25, 0.4436], ["S", "4c", 0.3062, 0.25, 0.9091], ["S", "4c", 0.4736, 0.25, 0.4327], ["S", "8d", 0.0674, 0.5513, 0.8046]]}}, "measured": ["Measured at an unlisted temperature: a = 12.190 Å, b = 8.677 Å and c = 8.371 Å (Islam et al., Inorganic Chemistry, 2014; COD 4338118). The relaxed volume is 3.4% smaller. In the measured cell, the relaxed fractional coordinates put every atom within 0.03 Å of its measured place."], "notes_on_the_results": {"notes": ["Relaxed Ba₂HgS₅: space group Pnma, 32 atoms in the primitive cell, 26.73 Å³ per atom, 4.94 g/cm³", "Neighbours: Ba has 9 S at 3.12 to 3.41 Å. Hg has 4 S (2 at 2.34 and 2 at 3.21 Å, the nearest two 178° apart) [HgS₄, with angles of 65, 91 and 178°; 3 more S at 3.67 to 3.68 Å]. S1 has 1 Hg at 2.34 Å and 4 Ba (2 at 3.19 and 2 at 3.24 Å). S2 has 1 Hg at 2.34 Å and 4 Ba (2 at 3.12 and 2 at 3.17 Å). S3 has 2 S at 2.08 Å (111° apart) and 4 Ba (2 at 3.39 and 2 at 3.41 Å). S4 has 1 S at 2.08 Å, 3 Ba (1 at 3.14, 1 at 3.19 and 1 at 3.26 Å) and 1 Hg at 3.21 Å.", "Formation energy: −1.203 eV per atom, from bcc Ba (space group Im-3m), solid Hg (space group R-3m) and orthorhombic S₈ (space group Fddd).", "Magnetism: no moments survive from a start with parallel spins.", "Band gap (PBEsol): 1.63 eV, direct, at a point near k = (0, 0, 0.42). Here k is in the reciprocal axes of the conventional cell."]}, "run_times": {"this_calculation": ["The learned potential PET-MAD, first guess at the structure, which DFT may not use (32 atoms): 11 s on 4 vCPUs (AMD EPYC).", "VASP, PBEsol single point, 2 runs (32 atoms): 2.4 min (24 k-points) and 2.5 min (8 k-points, spin-polarised, light settings) on 32 vCPUs.", "The learned potential PET-OMat, finite-difference Hessian to precondition DFT's relaxation (32 atoms): 12 s on 4 vCPUs (AMD EPYC).", "VASP, PBEsol relaxation (32 atoms, 8 k-points, 4 steps): 5.3 min on 32 vCPUs (AMD EPYC).", "VASP, PBEsol single point with band energies (32 atoms, 18 k-points, bands at 59 k-points): 9.7 min on 32 vCPUs (Intel Xeon).", "Together these used 11 vCPU-hours."]}}